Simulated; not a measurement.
{"formula": "Ag3Sc3HfTe8", "space_group": "R-3m", "property": "spin–orbit splittings at the band edges", "method": {"name": "r²SCAN with spin–orbit coupling", "program": "dft", "known_error": "In our tests on 11 semiconductors with no atom heavier than tellurium, r²SCAN's split-off energies were typically 5% under the measured ones (in Carrier and Wei, arXiv:cond-mat/0403409), while its gaps are usually too narrow, and its spin splittings have had only one test against measurement (Sakano et al., arXiv:1205.3005)."}, "notes": ["The bands, and so the gap, were made self-consistent with spin–orbit coupling, with no atom moved.", "The crystal has an inversion, which with time reversal keeps every level twofold, so no band's spins are split.", "Coordinates of k are in the reciprocal axes of the conventional cell.", "The remaining notes are on the crystal's structure and ground state.", "The ground state's two gaps alone don't show whether spin–orbit coupling has inverted the bands.", "r²SCAN+rVV10 puts Cu's and Ag's filled d levels too high, so such a compound's gap is typically 0.6 to 1.1 eV too narrow, and can close.", "With spin–orbit coupling a gap in r²SCAN+rVV10 is usually too narrow, unless the bands are inverted, so it needn't be nearer the real one than the gap without."], "caution": "Some of these results are doubtful; see the notes after them.", "values": {"r²SCAN_gap_without_the_coupling_eV": 0.35, "r²SCAN_gap_with_the_coupling_eV": 0.08, "valence_top_at": "zone-boundary point k = (0, 0, 1.5)", "conduction_bottom_at": "Γ", "valence_spin_splitting_meV": 0, "valence_spin_splitting_coefficient_α_eV_Å": 0, "conduction_spin_splitting_meV": 0, "conduction_spin_splitting_coefficient_α_eV_Å": 0}, "structure": {"cell": {"a": 8.287, "c": 21.078}, "sites": [["Ag", "9d", 0.5, 0, 0.5], ["Sc", "9e", 0.5, 0, 0], ["Hf", "3a", 0, 0, 0], ["Te", "6c", 0, 0, 0.2527], ["Te", "18h", 0.1657, 0.8343, 0.0799]], "relaxed_in": "r²SCAN+rVV10", "starting_structure": "a calculated one from the Alexandria database"}, "ground_state": {"method": "r²SCAN+rVV10", "program": "dft", "energy_above_hull_meV_per_atom": 61, "magnetic_order": "none"}, "notes_on_the_results": {"notes": ["In so narrow a gap the coupling may have inverted the bands, which this calculation doesn't check.", "Without the coupling, the conduction edge at Γ has three levels within 215 meV. With it, the second pair of levels there lies 3.8 meV higher than the first, and the third 225 meV higher. The closest fit to one threefold level has a split-off energy of 6.2 meV. That doesn't count as a value, since the fit misses one of the levels by 5.2 meV.", "Without the coupling, the valence edge isn't a threefold level that lies clear of the other bands, so it gets no split-off energy."]}, "run_times": {"this_property": ["r²SCAN single point, 2 runs (15 atoms): 11 s (3×3×3 k-mesh) and 14 s (98 k-points) on 4 vCPUs (AMD EPYC).", "r²SCAN single point with band energies (15 atoms, 4×4×4 k-mesh, bands at 60 k-points): 15 s on 16 vCPUs (AMD EPYC).", "r²SCAN single point with band energies (15 atoms, 4×4×4 k-mesh, bands at 14 k-points): 31 s on 4 vCPUs (AMD EPYC).", "r²SCAN+SOC single point with band energies (15 atoms, 50 k-points, with a search for the band edges over many further k-points): 25 s on 16 vCPUs (AMD EPYC).", "Together these used 14 vCPU-minutes."]}}